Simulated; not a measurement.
{"formula": "NaLiPaBr6", "space_group": "P-31c", "property": "refractive index and optical absorption", "method": {"name": "r²SCAN+rVV10 by independent particles, moved to HSE06's gap, without excitons, local fields, phonons or spin–orbit coupling", "program": "dft", "known_error": "We have no test on magnets, and in our tests on 54 other crystals with direct gaps over 1.2 eV, it missed the refractive index measured below the gap by 3% on average."}, "notes": ["Spin–orbit coupling, which is left out, splits a partly filled f shell, and may change the gap and this spectrum markedly.", "The onsets share the error of HSE06's gap. We have no test on such magnets, and in our tests on four magnetic dioxides of actinides HSE06 missed the measured gap by 0.3 eV on average.", "The remaining notes are on the crystal's structure and ground state.", "Few compounds of Pa have been made, so a missing competing phase is likelier than usual.", "A partly filled 5f shell has several states in r²SCAN, and a calculation can end in one that is up to 0.1 eV per atom above the lowest, with another gap and another ranking of the magnetic orders.", "r²SCAN puts the filled 5f levels of protactinium too high and the empty ones too low, so the real gap may be much wider than r²SCAN's, as it was by 1.5 to 2 eV in our tests of three dioxides.", "With spin–orbit coupling a gap in r²SCAN+rVV10 is usually too narrow, so it needn't be nearer the real one than the gap without.", "r²SCAN+rVV10 can choose the wrong magnetic order, or give one to a crystal that really has none."], "caution": "Some of these results are doubtful; see the notes after them.", "values": {"refractive_index_at_long_wavelengths": 1.78, "electronic_permittivity": 3.16, "refractive_index_at_589_nm": 1.81, "refractive_index_at_589_nm_by_polarisation": {"across c": 1.81, "along c": 1.8}, "birefringence_at_long_wavelengths": 0.016, "birefringence_at_589_nm": 0.018, "abbe_number": 37, "onset_of_direct_absorption_at_1_per_μm_eV": 4.59, "onset_above_band_gap_eV": 1.24, "onset_of_direct_absorption_at_10_per_μm_eV": 5.91, "direct_absorption_at_589_nm_per_μm": 0, "efficiency_of_an_ideal_solar_cell_0.5_μm_thick_by_direct_absorption_percent": 0.3}, "structure": {"cell": {"a": 6.98, "c": 12.962}, "sites": [["Na", "2b", 0, 0, 0], ["Li", "2c", "1/3", "2/3", 0.25], ["Pa", "2d", "2/3", "1/3", 0.25], ["Br", "12i", 0.0074, 0.3531, 0.1276]], "relaxed_in": "r²SCAN+rVV10", "starting_structure": "a calculated one from the Alexandria database"}, "ground_state": {"method": "r²SCAN+rVV10", "program": "dft", "energy_above_hull_meV_per_atom": 3, "magnetic_order": "ferromagnetic", "kind_of_order_is_decided_in_this_method": false}, "notes_on_the_results": {"notes": ["Every transition is moved up by 2.09 eV, which makes the least direct gap 3.35 eV, as in HSE06. That is also its band gap.", "The transition across r²SCAN+rVV10's least direct gap, at M, is forbidden or nearly so: its Kane energy 2|p|²/m is under 0.01 eV. The first transition at that point whose mean Kane energy is 1 eV or more lies 2.99 eV higher.", "Direct absorption that is under 1 per μm, but can still matter in a thick piece, begins at the least direct gap of 3.35 eV.", "Some polarisation reaches 1 per μm at 4.59 eV, and at 4.79 eV all of them do, a spread of 0.20 eV. By axis, it is first reached at 4.59 eV across c and 4.79 eV along c.", "Up to 10 eV, the mean ε₂, smoothed by 0.1 eV, has peaks of 0.38 at 4.9 eV, 2.0 at 6.3 eV and 4.7 at 8.0 eV.", "The shift exceeds the gap that it corrects, so the strength of the absorption near the edge is uncertain. Where that absorption is strong, the index is uncertain too, even at long wavelengths. In a magnet one shift for all transitions is crude, and those within an ion's own shell, which colour many such crystals, are missing. With Pa, spin–orbit coupling could lower the edge by anything from almost nothing to about 1.2 eV, and no value from this spectrum is corrected for that. If p, d or f levels of Pa form a band edge, spin–orbit coupling mixes them, which can brighten a weak or forbidden transition, though not one that parity forbids, and can shrink the spread between polarisations. r²SCAN+rVV10 misplaces the f levels of Pa, so the transitions from or to them are unreliable.", "The remaining notes are on the crystal's structure and ground state.", "The ground state's moments on protactinium are the spins alone, without the orbital moments that spin–orbit coupling brings. The real moments on protactinium, and their order, may be quite different, or they may vanish.", "The magnetic order is undecided, since the lowest states are too close to rank with confidence."]}, "run_times": {"this_property": ["HSE06 single point with band energies (18 atoms, 18 k-points, bands at 3 k-points, spin-polarised): 2.5 min on 16 vCPUs (AMD EPYC).", "HSE06 single point with band energies (18 atoms, 18 k-points, bands at 3 k-points, spin-polarised): 74 s on 32 vCPUs (AMD EPYC).", "PBEsol+U single point, 2 runs (18 atoms, 12 k-points, spin-polarised): 12 to 18 s each on 4 vCPUs.", "PBEsol+U search for the lowest filling of the orbitals (18 atoms, 12 k-points, spin-polarised, light settings): 60 s on 4 vCPUs (Intel Xeon).", "r²SCAN+rVV10 single point with independent-particle optics, 2 runs (18 atoms, 75 k-points, spin-polarised): 26 s (1 k-point for the optics, 53 empty bands) and 2.4 min (120 empty bands, k·p interpolation between the k-points) on 16 vCPUs (AMD EPYC).", "Together these used 2.2 vCPU-hours."]}}